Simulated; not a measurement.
{"formula": "BaIn(AsO4)2", "space_group": "C2/m", "property": "electric field gradients and quadrupole couplings", "method": {"name": "r²SCAN", "program": "dft", "known_error": "In our tests on 74 crystals, none a known magnet or with a U, 83 quadrupole couplings lay typically 10% from the measured ones, but small ones can be far off, and in four salts with nearly degenerate d orbitals Fe's Mössbauer splittings were mostly 1.6 to 3 times too large."}, "notes": ["The gradients are for atoms at rest. Vzz is the tensor's principal value of largest size. A coupling is the size of eQVzz/h, for the isotope's tabulated quadrupole moment Q (Stone, IAEA, INDC(NDS)-0833, 2021). A site's number counts its element's sites in the structure's order.", "Spin–orbit coupling is left out, which can move the gradients at and beside In. In our tests it moved some heavy elements' by next to nothing, and Bi's in Bi₂Se₃ by over half.", "The gradients are those of the magnetic state, whose order, uneven filling of the orbitals or slight distortion can give a site a gradient or an asymmetry that the structure's symmetry forbids. Where it makes a site's atoms differ, the largest is given. An NQR line leaves out the hyperfine field of that order, which would split it.", "The remaining notes are on the crystal's structure and ground state.", "r²SCAN can give a metal moments that are too large, or that the real one lacks, and can choose the wrong order."], "caution": "Some of these results are doubtful; see the notes after them.", "values": {"sites": {"Ba": {"Vzz_1e21_V_per_m2": -17.1, "asymmetry": 0.05, "isotope": "137Ba", "quadrupole_coupling_size_MHz": 97.4, "highest_NQR_line_MHz": 48.7}, "In": {"Vzz_1e21_V_per_m2": -3.74, "asymmetry": 0.34, "isotope": "115In", "quadrupole_coupling_size_MHz": 69.8, "highest_NQR_line_MHz": 11.5}, "As": {"Vzz_1e21_V_per_m2": 5.8, "asymmetry": 0.81, "Vzz_axis": "at 87° to its shortest bond (to O)", "isotope": "75As", "quadrupole_coupling_size_MHz": 43.7, "highest_NQR_line_MHz": 24.1}, "O1": {"Vzz_1e21_V_per_m2": -9.86, "asymmetry": 0.77, "isotope": "17O", "quadrupole_coupling_size_MHz": 6.1, "highest_NQR_line_MHz": 1.68}, "O2": {"Vzz_1e21_V_per_m2": 12.5, "asymmetry": 0.17, "isotope": "17O", "quadrupole_coupling_size_MHz": 7.74, "highest_NQR_line_MHz": 2.31}, "O3": {"Vzz_1e21_V_per_m2": 11.9, "asymmetry": 0.32, "isotope": "17O", "quadrupole_coupling_size_MHz": 7.37, "highest_NQR_line_MHz": 2.17}}}, "structure": {"cell": {"a": 8.408, "b": 5.548, "c": 8.08, "beta": 94.29}, "sites": [["Ba", "2a", 0, 0, 0], ["In", "2c", 0, 0, 0.5], ["As", "4i", 0.3821, 0, 0.713], ["O", "4i", 0.2571, 0, 0.5347], ["O", "4i", 0.305, 0, 0.8971], ["O", "8j", 0.0055, 0.249, 0.2982]], "relaxed_in": "r²SCAN", "starting_structure": "a calculated one from the Alexandria database"}, "ground_state": {"method": "r²SCAN", "program": "dft", "energy_above_hull_meV_per_atom": 117, "magnetic_order": "ferromagnetic", "kind_of_order_is_decided_in_this_method": false}, "notes_on_the_results": {"notes": ["By Löwdin's projections, As's p orbital along the axis of Vzz holds 0.66 electrons, and the two across it 0.66 each on average. These counts move charge from anions to cations, so they compare only between sites with like neighbours, and to about 0.03 electron. In our tests an imbalance of under 0.2 electron followed the gradient poorly.", "At Ba, In, O1, O2 and O3, a coarser mesh of k-points may change the gradient by up to a quarter, or by 0.04 × 10²¹ V/m² where it is small.", "Where the asymmetry is near 1, Vzz's sign and axis say little.", "The remaining notes are on the crystal's structure and ground state.", "The magnetic order is undecided, since the lowest states are too close to rank with confidence.", "The ground state's Fermi level lies about 0.5 eV below a gap of about 3.5 eV, with 1 hole between them for every 12 atoms. The crystal's carriers and moments are those of holes in its anions' p bands. A functional without exact exchange spreads such holes too far, and so can a hybrid on the same symmetric structure. A real crystal would probably trap them, on single anions or in bonds between two, and not be a magnetic metal."]}, "run_times": {"this_property": ["r²SCAN single point with electric field gradients, 2 runs (12 atoms, spin-polarised): 63 s (486 k-points) and 74 s (1,024 k-points) on 16 vCPUs (AMD EPYC).", "r²SCAN single point (12 atoms, 480 k-points, spin-polarised): 46 s on 16 vCPUs (AMD EPYC).", "Together these used 49 vCPU-minutes."]}}